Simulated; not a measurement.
{"formula": "LaRhAl5", "space_group": "P4/mmm", "property": "relaxed structure and formation energy", "method": {"name": "r²SCAN", "program": "dft", "known_error": "On alloys and other crystals with few anions or none in our tests, it missed measured formation enthalpies by 0.05 eV per atom and volumes by 1.5% on average. Its competing phases and elements may have used any of our builds. Put on one zero, their energies agreed within 0.13 meV per atom in nine of ten, but about one magnetic run in fifty ended in another state."}, "notes": ["A learned potential took the relaxation's first steps, and DFT finished it. No distortion of lower symmetry was looked for, except any that an order of spins or orbitals brings, so the crystal may be unstable against one.", "The hull is built from a list of measured and predicted phases of these elements, in the same method. Most of those were relaxed by a learned potential and then loosely by DFT, which in a few left the potential's cell as it was.", "In our tests the cohesive energies of 22 transition metals missed by 0.4 eV per atom on average, and a compound carries its elements' errors in proportion.", "The states at the Fermi level are averaged over about 0.1 eV.", "A label such as Al1 counts that element's sites, in the structure's order.", "The formation energy is relative to double hcp La, fcc Rh and fcc Al.", "Our list of phases has no other structure of this formula, so none was compared."], "structure": {"cell": {"a": 4.361, "c": 7.111}, "sites": [["La", "1a", 0, 0, 0], ["Rh", "1b", 0, 0, 0.5], ["Al", "1c", 0.5, 0.5, 0], ["Al", "4i", 0, 0.5, 0.3128]], "relaxed_in": "r²SCAN", "before_relaxation": {"source": "a calculated one from the Alexandria database", "space_group": "P4/mmm", "cell": {"a": 4.372, "c": 7.131}, "sites": [["La", "1a", 0, 0, 0], ["Rh", "1b", 0, 0, 0.5], ["Al", "1c", 0.5, 0.5, 0], ["Al", "4i", 0, 0.5, 0.3111]]}}, "values": {"formation_energy_eV_per_atom": -0.583, "energy_above_hull_meV_per_atom": 86, "cohesive_energy_eV_per_atom": 4.49, "band_gap_eV": 0.0, "states_at_fermi_level_per_eV_per_atom": 0.25, "unenhanced_sommerfeld_coefficient_mJ_per_K2_per_mol_of_atoms": 0.6, "density_g_per_cm3": 4.63, "volume_Å3_per_atom": 19.32, "magnetic_order": "none", "dimensions_of_bonding": 3, "is_polar": false, "nearest_neighbours_Å": {"Rh–Al": 2.55, "La–Al": 3.08}, "neighbours": {"La": "12 Al (4 at 3.08 and 8 at 3.11 Å) and 2 Rh at 3.56 Å", "Rh": "8 Al at 2.55 Å and 2 La at 3.56 Å", "Al1": "4 La at 3.08 Å and 8 Al at 3.11 Å [cuboctahedron]", "Al2": "2 Rh at 2.55 Å, 7 Al (1 at 2.66, 4 at 3.08 and 2 at 3.11 Å) and 2 La at 3.11 Å"}, "lowest_mixture_of_other_formulas": [{"formula": "La2Rh3Al9", "space_group": "Cmcm", "share_of_atoms": 0.4, "formation_energy_eV_per_atom": -0.833, "structure_is_from": "the Materials Project"}, {"formula": "LaRh2Al10", "space_group": "Cmcm", "share_of_atoms": 0.371, "formation_energy_eV_per_atom": -0.61, "structure_is_by_analogy": true}, {"formula": "LaAl3", "space_group": "P6_3/mmc", "share_of_atoms": 0.229, "formation_energy_eV_per_atom": -0.481, "structure_is_from": "the Materials Project"}], "energy_above_that_mixture_meV_per_atom": 86}, "notes_on_the_results": {"notes": ["The relaxed crystal is itself among the listed phases, one built by analogy with a form of LaRhIn₅.", "No moments survive from a start with parallel spins."]}, "run_times": {"relaxation_and_ground_state": ["The learned potential PET-MAD, first guess at the structure, which DFT may not use (7 atoms): 13 s on 4 vCPUs (AMD EPYC).", "r²SCAN single point, 4 runs (7 atoms): from 4 s (256 k-points, light settings) to 9 s (640 k-points) on 4 vCPUs (AMD EPYC), summing to 27 s.", "r²SCAN relaxation (7 atoms, 294 k-points, 5 steps): 12 s on 4 vCPUs (AMD EPYC).", "r²SCAN relaxation (7 atoms, 640 k-points, 4 steps): 8 s on 16 vCPUs (AMD EPYC).", "r²SCAN single point with band energies (7 atoms, 384 k-points, bands at 165 k-points): 8 s on 4 vCPUs (AMD EPYC).", "Together these used 6.1 vCPU-minutes."]}}